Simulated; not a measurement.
{"formula": "Mg2CdZn2Te5", "space_group": "I-4m2", "property": "surface energy and band edges", "of": {"face": "(1 0 0)", "termination": "Mg2CdZn2Te5, with Mg2CdZn2Te5 at 2.22 Å beneath it as cut"}, "method": {"name": "r²SCAN+rVV10 on a slab, with HSE06 for the band edges that are marked so", "program": "dft", "known_error": "In our tests on ten faces, ionisation energies were on average 0.4 eV off in HSE06 and 0.8 in r²SCAN, and up to 1.1 and 1.7 too low (MgO), and seven faces' affinities 0.3 and 0.4 eV off on average, and up to 0.9 and 1.2; the surface energy is untested."}, "notes": ["The cut breaks 2.8 Mg–Te (2.77 to 2.78 Å), 2.8 Zn–Te (2.66 Å) and 1.4 Cd–Te (2.81 Å) bonds per nm², for the two new faces together.", "The slab is bare and stoichiometric. A learned potential (PET-OMat) chose its cut and starting positions, from which r²SCAN+rVV10 relaxed it, with its middle held. A reconstruction may have been missed.", "The remaining notes are on the crystal's structure and ground state.", "The gap in r²SCAN+rVV10 is typically 20 to 30% too narrow, by our tests.", "With spin–orbit coupling a gap in r²SCAN+rVV10 is usually too narrow, so it needn't be nearer the real one than the gap without."], "values": {"surface_energy_J_per_m2": 0.43, "ionisation_energy_eV": 5.64, "electron_affinity_eV": 3.73, "ionisation_energy_hse06_eV": 5.88, "electron_affinity_hse06_eV": 3.55, "gap_at_face_eV": 1.91, "tensile_surface_stress_averaged_over_directions_N_per_m": 0.3, "outer_atoms_move_out_from_slab_middle_A": {"Te": {"least": 0.12, "greatest": 0.28}, "Cd": -0.61, "Mg": -0.49, "Zn": -0.59}}, "structure": {"cell": {"a": 4.446, "c": 31.845}, "sites": [["Mg", "4e", 0, 0, 0.1979], ["Cd", "2a", 0, 0, 0], ["Zn", "4e", 0, 0, 0.4005], ["Te", "2c", 0, 0.5, 0.25], ["Te", "4f", 0, 0.5, 0.0538], ["Te", "4f", 0, 0.5, 0.6456]], "relaxed_in": "r²SCAN+rVV10", "starting_structure": "a calculated one, made by putting other elements into a structure from the Materials Project or the Crystallography Open Database and relaxing it with the learned potential PET-OMat", "slab": {"atoms": 80, "thickness_A": 17.8, "surface_cell": {"a": 4.45, "b": 31.84, "gamma": 90.0}}}, "ground_state": {"method": "r²SCAN+rVV10", "program": "dft", "energy_above_hull_meV_per_atom": 15, "magnetic_order": "none"}, "notes_on_the_results": {"notes": ["The values leave out spin–orbit coupling, which takes the crystal's gap from 1.91 to 1.65 eV, and can move both band edges."]}, "run_times": {"this_property": ["The learned potential PET-OMat, first guess at the structure, which DFT may not use (10 atoms): 10 s on 4 vCPUs (AMD EPYC).", "The learned potential PET-OMat, screening and relaxations of candidate slabs, 4 runs (at most 128 atoms): from 31 s (1 face) to 4.1 min (14 faces) on 16 vCPUs (Intel Xeon), summing to 6.3 min.", "r²SCAN+rVV10 relaxation in a fixed cell, 8 runs (cell with vacuum): from 17 s (20 atoms, 9 k-points, 5 steps) to 2.6 min (80 atoms, 4 k-points, 5 steps) on 16 vCPUs (AMD EPYC), summing to 8.1 min.", "r²SCAN+rVV10 single point, 15 runs: from 18 s (20 atoms, 16 k-points, cell with vacuum) to 3.9 min (50 atoms, 52 k-points, cell with vacuum) on 16 vCPUs (AMD EPYC), summing to 18 min.", "r²SCAN+rVV10 single point, 7 runs: from 20 s (10 atoms, 44 k-points) to 48 s (20 atoms, 16 k-points, cell with vacuum) on 4 vCPUs (AMD EPYC), summing to 3.4 min.", "r²SCAN+rVV10 single point with band energies, 4 runs (cell with vacuum): from 44 s (40 atoms, 16 k-points, bands at 13 k-points) to 4.7 min (80 atoms, 5 k-points, bands at 15 k-points) on 16 vCPUs (AMD EPYC), summing to 9.8 min.", "r²SCAN+rVV10 single point with band energies (10 atoms, 25 k-points, bands at 1 k-point): 10 s on 4 vCPUs (AMD EPYC).", "HSE06 single point with band energies (10 atoms, 25 k-points, bands at 1 k-point): 26 s on 16 vCPUs (AMD EPYC).", "HSE06 single point (50 atoms, 2 k-points, cell with vacuum): 37 min on 32 vCPUs (AMD EPYC).", "HSE06 single point, 3 runs (cell with vacuum): from 4.4 min (20 atoms, 4 k-points) to 47 min (50 atoms, 3 k-points) on 16 vCPUs (AMD EPYC), summing to 56 min.", "Together these used 46 vCPU-hours.", "These runs were for 6 cuts of its faces together."]}}